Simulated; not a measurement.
{"material": "amorphous Sb₁₄Sn₁₀Te₇₆", "family": "infrared chalcogenide glasses", "design": {"base": "Te", "second": "Sn", "second_percent": 10, "third": "Sb", "third_percent": 14, "fourth": null, "fourth_percent": 0}, "nominal_atomic_percent": {"Sb": 14.0, "Sn": 10.0, "Te": 76.0}, "method": "One cell of this glass, which learned potentials quenched from the melt and DFT then relaxed. One cell's values scatter about the glass's. The melts were cooled under a load, which was chosen to bring six trial glasses near their measured densities. So fast a quench leaves more disorder than a real glass has, and the composition may really crystallise or unmix. VASP then calculated the cells in r²SCAN+rVV10 at one k-point, without spin. A cell counts as relaxed if no force is over 0.15 eV/Å. A learned potential proposes how the ions follow a strain or a field, and directions in which it slides are pinned. That can leave one cell's modulus a fifth too high. The moduli are Voigt's averages, an upper bound. Neighbours are counted within 0.4 Å of the sum of their covalent radii but not across four-membered rings, and their means are over the atoms. The mean bond length averages each kind of bond's median. The formation energy is from the elements' crystals and molecules, whose runs had their own cutoff and k-meshes, with no correction. The electrons' responses are plain r²SCAN's. The spectrum is of independent electrons on a finer mesh, with the empty bands raised by HSE06's shift. Tauc's line is fitted where α is 100,000 to 400,000 per cm. The index is at 1550 nm, from that spectrum alone. The index leaves out the defects' absorption, below the Tauc gap or under 0.25 eV in r²SCAN. A nearly gapless cell's index can be a fifth from the others'.", "check_against_measurements": {"summary": "Against measurements on chalcogenide films and glasses, this method's mean error, and its root-mean-square error in a change, were: density 3% low and 4% (32 cases, and 1 with no value); Young's modulus 14% low and 20% (32 cases); index 7% high and 11% (18 cases); dielectric constant κ 4% high and 24% (8 cases, and 2 with no value); Tauc gap 22% low and 29% (27 cases). Over amorphous materials of all sorts, they were 1% high and 2% for 50 bond lengths, and 1% high and 13% for 53 coordination numbers. Between like materials the Tauc gap did no better than predicting no change. There were too few cases to judge dielectric constant κ. No formation energy or thermal conductivity was compared.", "properties": {"density": {"bar": "met", "least_change_taken_as_resolved": "10%"}, "Young's modulus": {"bar": "missed, with an error in a change of 20%, against a bar of 13% and 44% for predicting no change", "least_change_taken_as_resolved": "22%"}, "refractive index": {"bar": "missed, with an error in a change of 11%, against a bar of 3.5% and 22% for predicting no change", "least_change_taken_as_resolved": "13%"}, "mean bond length": {"bar": "missed, with an error in a change of 2.7% among films, against a bar of 2% and 22% for predicting no change", "least_change_taken_as_resolved": "4%"}, "mean coordination number": {"bar": "missed, with an error in a change of 13% (15% among films), against a bar of 10% and 69% for predicting no change", "least_change_taken_as_resolved": "17%"}}, "failed": {"Tauc gap, between like materials": "an error in a change of 29%, against a bar of 9% and 24% for predicting no change"}}, "atoms_in_the_cell": {"Sb": 14, "Sn": 10, "Te": 76}, "density_g_per_cm3": 5.874, "youngs_modulus_gpa": 20.016, "mean_coordination": 2.64, "mean_bond_length_angstrom": 2.914, "formation_energy_ev_per_atom": 0.022, "bulk_modulus_gpa": 18.567, "shear_modulus_gpa": 7.58, "failures": [], "structure_from_the_learned_potential": {"cubic_cell_side_angstrom": 15.071, "positions_angstrom": {"Sb": [[8.486, 7.92, 7.159], [12.415, 10.99, 13.865], [8.965, 6.172, 13.154], [10.974, 13.849, 3.099], [13.89, 2.301, 9.529], [6.202, 14.172, 10.387], [14.617, 8.642, 10.39], [8.443, 0.285, 6.959], [0.301, 15.001, 13.012], [6.01, 9.883, 3.145], [10.314, 4.213, 4.203], [1.107, 12.745, 2.904], [11.983, 3.161, 13.399], [14.893, 7.458, 5.502]], "Sn": [[2.684, 1.953, 6.862], [6.243, 12.02, 6.675], [12.746, 0.37, 6.163], [4.939, 7.616, 13.976], [2.793, 7.199, 2.127], [11.34, 7.937, 3.516], [1.046, 9.203, 14.147], [7.685, 2.566, 11.011], [6.648, 5.73, 1.698], [6.398, 0.478, 14.353]], "Te": [[1.733, 10.518, 11.478], [8.232, 5.13, 7.931], [12.691, 6.371, 9.974], [3.499, 0.428, 0.952], [6.122, 12.587, 14.571], [0.643, 14.328, 5.311], [3.674, 9.591, 0.593], [13.067, 11.817, 2.958], [7.77, 14.885, 2.833], [1.266, 2.562, 13.467], [12.597, 0.944, 11.759], [9.745, 10.698, 12.88], [14.226, 14.599, 8.798], [10.628, 13.368, 5.89], [10.581, 8.947, 1.009], [6.245, 14.672, 5.174], [14.406, 8.781, 1.731], [3.935, 13.335, 2.674], [0.13, 11.905, 6.572], [6.233, 11.671, 11.978], [13.567, 12.189, 11.574], [8.169, 10.403, 5.04], [11.178, 2.019, 8.134], [12.851, 5.617, 3.473], [14.284, 5.119, 7.676], [0.559, 11.989, 14.993], [1.39, 5.365, 4.182], [5.239, 7.221, 3.799], [6.508, 6.352, 11.517], [3.406, 4.831, 6.105], [3.672, 8.455, 11.401], [2.531, 11.519, 7.982], [11.45, 6.135, 15.02], [12.277, 10.046, 5.092], [7.461, 3.481, 5.145], [5.446, 5.6, 8.398], [9.12, 11.487, 2.125], [4.986, 8.02, 7.007], [3.356, 2.381, 3.045], [11.943, 14.153, 14.99], [9.562, 4.372, 1.116], [0.551, 1.928, 3.279], [4.341, 0.644, 12.3], [8.44, 0.082, 12.038], [0.03, 14.919, 1.441], [8.349, 13.028, 8.617], [7.976, 9.037, 9.913], [2.735, 13.468, 13.683], [14.976, 2.74, 6.267], [13.335, 8.418, 13.154], [8.898, 6.77, 4.236], [10.467, 1.577, 0.231], [4.036, 5.229, 0.23], [7.043, 2.611, 2.502], [4.038, 10.816, 4.958], [1.268, 9.358, 3.725], [4.091, 13.874, 7.965], [6.397, 1.821, 8.609], [1.188, 8.551, 7.787], [12.593, 10.517, 9.585], [7.476, 8.098, 0.133], [2.076, 5.444, 8.939], [12.136, 1.515, 3.639], [2.054, 2.621, 9.727], [0.371, 6.428, 0.64], [5.614, 3.817, 12.417], [11.325, 7.964, 7.327], [1.576, 6.326, 11.718], [14.134, 4.758, 11.714], [9.263, 13.029, 14.792], [5.364, 10.104, 8.829], [14.253, 2.993, 0.149], [11.228, 4.658, 7.084], [9.965, 4.169, 11.104], [10.255, 8.151, 11.487], [1.469, 14.607, 10.426]]}}, "structure_relaxed_by_dft": {"cubic_cell_side_angstrom": 15.268, "positions_angstrom": {"Sb": [[8.569, 8.073, 7.442], [12.57, 11.126, 14.011], [9.018, 6.241, 13.294], [11.27, 14.027, 3.317], [13.814, 2.415, 9.845], [6.247, 14.239, 10.549], [14.695, 8.747, 10.6], [8.297, 0.403, 7.004], [0.366, 15.132, 13.192], [6.092, 10.098, 3.202], [10.549, 4.337, 4.127], [1.128, 12.967, 2.907], [12.135, 3.161, 13.715], [15.121, 7.798, 5.546]], "Sn": [[2.475, 2.118, 6.892], [6.183, 12.169, 6.824], [13.243, 0.684, 6.078], [5.088, 7.554, 14.096], [2.876, 7.192, 2.038], [11.38, 8.124, 3.635], [1.108, 9.318, 14.403], [7.821, 2.436, 11.129], [6.995, 5.845, 1.854], [6.468, 0.359, 14.581]], "Te": [[2.018, 10.37, 11.726], [8.315, 5.301, 8.349], [12.737, 6.508, 10.128], [3.75, 0.377, 0.935], [6.364, 12.628, 14.759], [0.665, 14.609, 5.371], [3.77, 9.581, 0.524], [13.265, 11.881, 3.078], [7.912, 15.121, 3.036], [1.392, 2.468, 13.679], [12.702, 0.976, 12.029], [9.88, 10.784, 13.094], [14.184, 14.93, 8.959], [11.43, 13.716, 6.195], [10.599, 9.187, 1.146], [6.163, 14.822, 5.231], [14.527, 8.927, 1.761], [3.985, 13.43, 2.641], [15.215, 12.323, 6.819], [6.151, 11.786, 12.151], [13.793, 12.31, 11.742], [8.145, 10.591, 5.195], [11.448, 2.072, 8.007], [12.973, 5.849, 3.397], [14.259, 5.215, 7.835], [0.593, 12.097, 15.172], [1.448, 5.515, 4.14], [5.303, 7.428, 3.792], [6.494, 6.241, 11.658], [3.494, 4.85, 5.946], [3.835, 8.269, 11.543], [2.428, 11.644, 7.962], [11.474, 6.366, 15.155], [12.497, 10.178, 5.236], [7.624, 3.478, 5.351], [5.564, 5.746, 8.161], [9.264, 11.637, 2.192], [5.1, 8.262, 6.928], [3.978, 2.302, 3.015], [12.12, 14.301, 0.171], [9.73, 4.495, 1.074], [1.005, 1.975, 3.178], [4.467, 0.538, 12.45], [8.571, 15.188, 12.077], [0.121, 15.199, 1.499], [8.335, 13.184, 8.522], [7.988, 9.223, 10.091], [2.697, 13.593, 13.833], [15.09, 3.117, 5.993], [13.491, 8.536, 13.348], [8.999, 6.808, 4.364], [10.706, 1.492, 0.312], [4.254, 5.238, 0.242], [7.104, 2.633, 2.751], [4.045, 10.909, 5.066], [1.247, 9.549, 3.681], [4.065, 14.027, 7.947], [6.431, 1.774, 8.726], [1.196, 8.676, 7.84], [12.763, 10.68, 9.734], [7.578, 8.172, 0.046], [1.859, 5.428, 9.195], [12.375, 1.557, 3.54], [1.915, 2.65, 9.775], [0.308, 6.517, 0.715], [5.654, 3.639, 12.446], [11.434, 8.058, 7.528], [1.442, 6.274, 11.873], [14.161, 4.932, 12.021], [9.39, 13.158, 15.03], [5.319, 10.273, 8.93], [14.573, 3.061, 0.1], [11.427, 4.814, 7.117], [10.05, 4.067, 11.296], [10.276, 8.304, 11.588], [1.29, 14.721, 10.439]]}}, "run_times": ["melt and quench on a learned NEP in LAMMPS, and an anneal on PET-MAD-S 1.6, 6 runs (100 atoms): 649 to 1,001 s each on 4 vCPUs (AMD EPYC, Intel Xeon).", "r²SCAN+rVV10 relaxation in VASP, 6 runs (100 atoms): 761 to 1,771 s each on 16 vCPUs (AMD EPYC, Intel Xeon).", "a step, with no result, 4 runs: 69 to 137 s each on 16 vCPUs (AMD EPYC, Intel Xeon).", "r²SCAN+rVV10 elastic constants in VASP, 6 runs (100 atoms): 914 to 1,877 s each on 16 vCPUs (AMD EPYC, Intel Xeon).", "HSE06 levels in VASP, 4 runs (100 atoms): 173 to 328 s each on 16 vCPUs (AMD EPYC, Intel Xeon).", "r²SCAN optical spectrum in VASP, 4 runs (100 atoms): 514 to 926 s each on 16 vCPUs (AMD EPYC, Intel Xeon)."]}